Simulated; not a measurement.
{"formula": "V3Cr2Mn", "space_group": "P4/mmm", "property": "orbital make-up of the electronic states", "method": {"name": "r²SCAN, with Löwdin's projections of the states", "program": "our DFT code", "known_error": "In our tests on 61 crystals, our DFT code and VASP agreed within 0.05 eV on a centre and 1 point on a share nine times in ten, but another choice of orbitals often changes a share by 10 to 60% of itself, and typically moves a centre by 0.1 eV, or by 0.3 for an early metal's d and 0.7 for a metal's p."}, "notes": ["Our DFT code projects the states on free atoms' orbitals, made orthogonal by Löwdin's method, and our own script averages over energy, so counts and shares are approximate.", "A shell's centre is the mean energy of the middle 80% of its filled states, over all its element's atoms, and its marks are the means around their 10% and 90% points. Its count includes its share of the bonds, so a formally empty shell has one too.", "Energies are from the Fermi level, and states are counted down to −12 eV, or −17 for V 3d and Cr 3d. A shell may have gaps between its marks, so its centre is a mean and needn't be a level. Weight in a distant band can pull a mark far out, and the centre too.", "Densities of states are of both spins, and are converged to about 5%, except beside narrow peaks and in dips. Those at the Fermi level are averaged over about 0.1 eV, so beside a steep edge they take in its tail.", "The rest of the states lies in shells that aren't named, such as most elements' outer s, or in no orbital, as between the atoms. Most metals' empty p shells aren't projected on, so their neighbours' counts and shares take in part of that weight.", "The remaining notes are on the crystal's structure and ground state.", "r²SCAN puts the magnetic metals Cr, Fe and Co too low in energy beside many of their compounds, so one that has been made can seem unstable, most of all where that element is among its competing phases.", "r²SCAN can give a metal moments that are too large, or that the real one lacks, and can choose the wrong order."], "values": {"filled_shells": {"V 3d": {"electrons_per_atom": 3.9, "centre_eV": -1.64, "lower_mark_eV": -3.3, "upper_mark_eV": -0.4}, "Cr 3d": {"electrons_per_atom": 5.2, "centre_eV": -1.59, "lower_mark_eV": -3.1, "upper_mark_eV": -0.5}, "Mn 3d": {"electrons_per_atom": 5.9, "centre_eV": -2.13, "lower_mark_eV": -3.4, "upper_mark_eV": -0.7}}, "states_at_the_fermi_level_per_eV_per_atom": 0.71, "mean_states_per_eV_per_atom_in_ranges_from_the_fermi_level": {"−1.5 to 0 eV": 1.56, "−0.3 to 0 eV": 0.99, "0 to 0.3 eV": 0.52, "0 to 1.5 eV": 0.5}, "shares_at_the_fermi_level_percent": {"V 3d": 52, "Cr 3d": 22, "Mn 3d": 9, "the rest": 17}, "states_at_the_fermi_level_per_eV_per_atom_of_its_element": {"V 3d": 0.74, "Cr 3d": 0.48, "Mn 3d": 0.39}}, "structure": {"cell": {"a": 2.944, "c": 8.814}, "sites": [["V", "1a", 0, 0, 0], ["V", "2g", 0, 0, 0.3325], ["Cr", "2h", 0.5, 0.5, 0.168], ["Mn", "1d", 0.5, 0.5, 0.5]], "relaxed_in": "r²SCAN", "starting_structure": "a calculated one from the Open Quantum Materials Database"}, "ground_state": {"method": "r²SCAN", "program": "our DFT code", "energy_above_hull_meV_per_atom": 15, "magnetic_order": "ferrimagnetic"}, "notes_on_the_results": {"notes": ["Within 1.5 eV of the Fermi level the density of states, per eV and atom and averaged over about 0.1 eV, is highest (1.81) at −0.90 eV. Within 1.5 eV of the Fermi level it is lowest (0.36) at +0.95 eV."]}, "run_times": {"this_property": ["Our DFT code, r²SCAN single point with density of states (6 atoms, 576 k-points, 3,872-point k-mesh for the density of states, spin-polarised): 33 s on 16 vCPUs (AMD EPYC)."]}}